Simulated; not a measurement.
{"formula": "Tb2FeSi2", "space_group": "C2/m", "property": "plasma frequency and Fermi velocity", "method": {"name": "r²SCAN", "program": "Our DFT code and BoltzTraP2 26.3.1", "known_error": "In our tests on 28 metals, its plasma frequencies missed the measured ones by 13% in the median and were mostly too high, most of all in the magnets Fe and FeSn, at 1.7 and 2.6 times the measured."}, "notes": ["BoltzTraP2 interpolated the bands from 2210 irreducible k-points. The sums over the Fermi surface are at 300 K, without spin–orbit coupling, averaged over magnetic domains. The plasma frequency is Drude's, unscreened. All electrons are taken to have one mean free path λ, which isn't calculated. Correlations that make electrons heavier are left out.", "These are the figures of the magnetic order that is given, and can change much with that order.", "The remaining notes are on the crystal's structure and ground state.", "Tb is calculated as trivalent, with its 4f electrons held in the core, so their moment and levels are left out. Its PAW file is pslibrary's, regenerated with an added f projector that was set by agreement with VASP.", "r²SCAN puts the magnetic metals Cr, Fe and Co too low in energy beside many of their compounds, so one that has been made can seem unstable, most of all where that element is among its competing phases.", "r²SCAN can give a metal moments that are too large, or that the real one lacks, and can choose the wrong order."], "caution": "The crystal's structure or ground state is in some doubt; see the notes after the results.", "structure": {"cell": {"a": 10.576, "b": 4.18, "c": 10.085, "beta": 118.67}, "sites": [["Tb", "4i", -0.0013, 0, 0.1728], ["Tb", "4i", 0.1889, 0, 0.6077], ["Fe", "4i", 0.2743, 0, 0.1316], ["Si", "4i", 0.3498, 0, 0.936], ["Si", "4i", 0.4948, 0, 0.6207]], "relaxed_in": "r²SCAN", "starting_structure": "a measured one from the Crystallography Open Database"}, "values": {"plasma_frequency_eV": 1.18, "rms_fermi_velocity_1e5_m_per_s": 1.59, "resistivity_times_mean_free_path_1e-16_ohm_m2": 61.3, "lowest_plasma_frequency_eV": 1.07, "highest_plasma_frequency_eV": 1.32, "resistivity_times_mean_free_path_along_best_axis_1e-16_ohm_m2": 49.0, "resistivity_times_mean_free_path_along_worst_axis_1e-16_ohm_m2": 76.1}, "ground_state": {"method": "r²SCAN", "program": "our DFT code", "energy_above_hull_meV_per_atom": 28, "magnetic_order_without_4f_moments": "antiferromagnetic"}, "notes_on_the_results": {"notes": ["The plasma frequency is 1.32 eV at 8° from the normal to the ab plane, 1.13 at 8° from a and 1.07 along b, with a root mean square of 1.18. On their own k-mesh, these sums have 0.41 states per eV and atom at the Fermi level.", "The resistivity times λ is 49.0 × 10⁻¹⁶ Ω m² at 5° from the normal to the ab plane, 65.1 at 5° from a and 76.1 along b, with a harmonic mean of 61.3.", "The remaining notes are on the crystal's structure and ground state.", "In its magnetic order, a distortion shifts atoms by up to 0.03 Å, which is averaged out in the structure that is given."]}, "run_times": {"this_property": ["Our DFT code, r²SCAN single point with band energies, 12 runs (20 atoms, 270 k-points, spin-polarised): from 99 s (bands at 102 k-points) to 2.7 min (bands at 442 k-points) on 16 vCPUs (AMD EPYC), summing to 26 min.", "BoltzTraP2, band interpolation and Boltzmann transport, 4 runs (20 atoms, 18 bands): from 3 s (102 irreducible k-points) to 22 s (2,210 irreducible k-points) on 4 vCPUs (Intel Xeon), summing to 33 s.", "Together these used 6.9 vCPU-hours."]}}